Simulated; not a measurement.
{"formula": "BaCo(CO3)F2", "space_group": "P6_3", "property": "piezoelectric response", "method": {"name": "r²SCAN+U (U = 2.3 eV on Co), from the Berry phases and stresses of strained cells, the Born charges and the vibrations at Γ, at 0 K, with those charges from Berry phases, and with the electronic permittivity in HSE06, in its magnetic order and averaged over that order's domains", "program": "dft", "known_error": "In our tests of r²SCAN on three crystals like wurtzite, d₃₃ was 2 to 20% from the measured one, and a soft crystal's coefficients, or those whose electrons' and atoms' parts largely cancel, can be much further off; none of those tests was on a magnet."}, "notes": ["Perturbation theory here doesn't take r²SCAN with spin, so the electronic permittivity, on which k² and g rest in part, is HSE06's. In our tests HSE06's electronic permittivity was 5% below the measured one in MnO, and 7 to 25% below PBEsol+U's in four oxides.", "The coefficients are the independent ones of one structural domain, in Voigt's notation, with x along a and y in the plane of a and b. e is for a held strain, and d for a free crystal. Both change sign in the inverted crystal.", "The remaining notes are on the crystal's structure and ground state.", "In our tests on oxides, the gap in r²SCAN with a U missed measured ones by 0.5 eV on average, and was about as often too wide as too narrow.", "r²SCAN+U can choose the wrong magnetic order, or give one to a crystal that really has none.", "With a U, an order of the d orbitals can distort a crystal far more than it really does."], "caution": "Some of these results are doubtful; see the notes after them.", "structure": {"cell": {"a": 4.866, "c": 9.827}, "sites": [["Ba", "2a", 0, 0, 0], ["Co", "2b", "1/3", "2/3", 0.248], ["C", "2b", "1/3", "2/3", 0.7585], ["O", "6c", 0.1082, 0.3768, 0.7583], ["F", "2b", "1/3", "2/3", 0.0482], ["F", "2b", "1/3", "2/3", 0.4575]], "relaxed_in": "r²SCAN+U (U = 2.3 eV on Co)", "starting_structure": "a calculated one from the Open Quantum Materials Database"}, "values": {"largest_longitudinal_e_C_per_m2": 0.3, "largest_longitudinal_d_pC_per_N": 3.8, "largest_shear_d_pC_per_N": 3.0, "size_of_hydrostatic_d_pC_per_N": 3.6, "largest_longitudinal_g_mV_m_per_N": 58.6, "largest_thickness_coupling_k2_percent": 1.8, "largest_shear_thickness_coupling_k2_percent": 0.4, "largest_clamped_film_e31f_C_per_m2": 0.12, "largest_harvesting_figure_GPa": 0.16, "e_C_per_m2": {"e14": -0.02, "e15": 0.0, "e31": -0.13, "e33": -0.3}, "d_pC_per_N": {"d14": -0.5, "d15": -0.1, "d31": 0.1, "d33": -3.8}, "elastic_constants_GPa": {"C11": 132, "C12": 73.0, "C13": 37.5, "C33": 81.9, "C44": 32.4}}, "ground_state": {"method": "r²SCAN+U", "program": "dft", "energy_above_hull_meV_per_atom": 11, "magnetic_order": "antiferromagnetic"}, "notes_on_the_results": {"notes": ["The longitudinal e is largest in size along c, at −0.30 C/m². Of that, +0.06 comes from the electrons with the atoms held, and −0.36 from the atoms' shifts, to which the vibration at 417 cm⁻¹ (76% F and 21% Co, by kinetic energy) gives −0.35.", "A plate's most nearly longitudinal thickness vibration has a coupling k² of up to 1.8%, with the plate's normal along c. Along it, the static permittivity with the cell held is 7.2, and the stiffness against stretching is 82 GPa. A shear thickness vibration's k² is up to 0.4%, with the normal along any direction 31° from c. Its motion is along (x, y, z) = (0.77, −0.01, −0.64) if the normal lies between x and z, with an e of 0.10 C/m² in size and a stiffness at zero field of 32.5 GPa. The static permittivity along that normal is 8.2.", "In a film that its substrate holds in the plane, the transverse coefficient e₃₁,f, which is the charge on its faces for a stretch in the plane, is up to 0.12 C/m² in size, with the film's normal along any direction 52° from c. With that normal, e₃₁,f is −0.12 C/m² for a stretch along (x, y, z) = (−0.62, 0.12, 0.78) if the normal lies between x and z, against −0.03 for one across that. Of the −0.12, +0.01 comes from the electrons with the atoms held, and −0.13 from the atoms' shifts, to which the vibration at 417 cm⁻¹ (76% F and 21% Co, by kinetic energy) gives −0.13. The harvesting figure e₃₁,f²/ε is up to 0.16 GPa, with the normal along any direction 50° from c, where e₃₁,f is 0.11 C/m² in size and the film's relative permittivity is 9.6.", "In size, the largest longitudinal d is 3.8 pC/N, along c. The largest voltage coefficient g of a plate with electrodes on its faces, which is d over the free crystal's permittivity, both along its normal, is 58.6 mV m/N, along c. The largest shear coefficient of any cut is 3.0 pC/N in size, with the field along any direction 36° from c, and the shear in a plane that contains the field. The hydrostatic coefficient, which is the polarisation that an equal pressure on all sides gives, is 3.6 pC/N in size. For a field along the polar axis, in whichever sense gives the larger result, the least of the three principal strain coefficients is −0.2 pC/N. That is no further from zero than its error of 0.8 pC/N, so its sign isn't settled.", "Without the outer atoms of its molecular groups or complex anions, the crystal is within 0.2 Å of having an inversion centre. So the effect rests on the orientation that those have here.", "For comparison, the crystal was relaxed again and calculated wholly in PBEsol, with a U of 3.32 eV on Co. Its volume there is 1.7% smaller. Its gap on the k-mesh is then 3.21 eV. That gives a largest longitudinal e of 0.40 C/m² and d of 5.2 pC/N. That relaxation, and any run in PBEsol with phonons or Berry phases, count in this record's times, but not in its values.", "The remaining notes are on the crystal's structure and ground state.", "The crystal's relaxation began in space group P6_3/m with 16 atoms in the primitive cell, and didn't keep that symmetry."]}, "run_times": {"this_property": ["r²SCAN+U finite-difference Γ-point phonons with their ground state (32 atoms, 24 k-points, spin-polarised): 35 min on 16 vCPUs (Intel Xeon).", "r²SCAN+U single point with Berry-phase polarisation, 58 runs (32 atoms, 45 k-points, spin-polarised): 21 to 85 s each on 16 vCPUs, summing to 48 min.", "HSE06 single point (32 atoms, 12 k-points, spin-polarised): 5.8 min on 16 vCPUs (AMD EPYC).", "HSE06 DFPT permittivity and Born charges with their ground state (32 atoms, 12 k-points, further k-points of its own for the field's response, spin-polarised): 6.4 min on 32 vCPUs (Intel Xeon).", "PBEsol+U single point, 2 runs (32 atoms, 24 k-points, spin-polarised): 32 to 49 s each on 4 vCPUs (Intel Xeon).", "PBEsol+U search for the lowest filling of the orbitals (32 atoms, 12 k-points, spin-polarised, light settings): 3.6 min on 4 vCPUs (Intel Xeon).", "PBEsol+U relaxation, 2 runs (32 atoms, spin-polarised): 47 s (24 k-points, 9 steps) and 78 s (108 k-points, 2 steps) on 16 vCPUs.", "PBEsol+U single point with band energies, 3 runs (32 atoms, 108 k-points, spin-polarised): from 33 s (bands at 9 k-points) to 2.1 min (bands at 76 k-points) on 16 vCPUs, summing to 3.2 min.", "PBEsol+U DFPT Γ-point phonons, permittivity and Born charges with their ground state (32 atoms, 24 k-points, spin-polarised): 58 min on 16 vCPUs (Intel Xeon).", "PBEsol+U single point with Berry-phase polarisation, 9 runs (32 atoms, 45 k-points, spin-polarised): 9 to 36 s each on 16 vCPUs, summing to 2.8 min.", "Together these used 45 vCPU-hours."]}}